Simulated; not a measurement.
{"conductor": "TaC (rock salt)", "boundary": "Σ19 (331)[1-10] symmetric tilt boundary", "disorientation_deg": 26.5, "series": ["The resistance of grain boundaries in TaC (rock salt): symmetric tilt about [1-10]", "The resistance of the Σ19 (331)[1-10] symmetric tilt boundary in cubic conductors"], "method": "Landauer transmission at zero bias between two semi-infinite perfect crystals, from plane-wave PAW DFT in our DFT code, in r²SCAN, PBEsol, LAK (the meta-GGA of Lebeda, Aschebrock and Kümmel) and PBEsol+SOC (with spin–orbit coupling), all on one structure. The junction's potential comes from a slab of 94 atoms, with about 15 Å or more of each crystal, k-points that span 57 Å or more, Fermi–Dirac occupations at 300 K and no search for lower electronic states. Each crystal's potential comes from a bulk run of its own. The plane waves fade out smoothly around 390 eV in r²SCAN, 390 eV in PBEsol, 570 eV in LAK and 390 eV in PBEsol+SOC. The conductance per area, G, is averaged over the electrons' energies at 300 K, with the atoms at rest, and is summed over 520 inequivalent k-points in r²SCAN, which the program refined. With G₁ and G₂ the perfect crystals' ballistic conductances, the specific resistance is 1/G − (1/G₁ + 1/G₂)/2, a formula that takes the arriving electrons' directions to be randomised. 1 fΩ m² is 10⁻¹⁵ Ω m². In r²SCAN, PBEsol, LAK and PBEsol+SOC we left out the program's second self-consistent run, at 300 K and on refined k-points.", "structure_found_by": "The clean boundary is flat, ordered and at 0 K. 757 trials on interatomic potentials, ranked by the learned potential PET-MAD, proposed its forms, at the crystal's own composition. r²SCAN relaxed the best in a periodic bicrystal, whose boundaries are about 13 Å apart, and this is the lowest that ended soundly, or the simplest that ties with it. It was then set between two perfect crystals at r²SCAN's lattice, which were held at the offset of that bicrystal's grains, and r²SCAN relaxed the 19 Å between them again, in a slab with about 7 Å or more of each.", "tests": "On 15 ordered grain boundaries in 11 conductors, 25 Å of each crystal in the slab changed the resistance by at most 0.5%. Relaxing a region about 10 Å thicker around each of those boundaries changed its resistance by at most 2%. As a second code, SIESTA with TBtrans repeated 200 of our smaller ordered boundaries in PBEsol, on the same structures and by the same formula. Of those, 95 had a guest, and 183 were drawn at random. It gave no result on 2 more. Our DFT code's whole resistance differed from SIESTA's by a median 1.3%, and by at most 20%.", "lab_check": "We found no usable measurement of the resistance of a boundary or fault in such a compound. On elemental metals' clean boundaries this method missed its lab check, as in earlier studies, since real polycrystals resisted up to several times as much.", "doubts": ["Some of these results are doubtful; see the notes after them."], "results": {"r²SCAN": {"specific_resistance_fOhm_m2": 2.49, "conductance_per_fOhm_m2": 0.2944, "perfect_crystal's_ballistic_conductance_per_fOhm_m2": 1.11, "percent_of_channels_reflected": 73.4, "program's_estimate_of_the_k_sum's_error_in_the_conductance_percent": 0.8}, "PBEsol": {"specific_resistance_fOhm_m2": 2.43, "conductance_per_fOhm_m2": 0.2994, "perfect_crystal's_ballistic_conductance_per_fOhm_m2": 1.1, "percent_of_channels_reflected": 72.9, "program's_estimate_of_the_k_sum's_error_in_the_conductance_percent": 0.8}, "LAK": {"specific_resistance_fOhm_m2": 2.5, "conductance_per_fOhm_m2": 0.294, "perfect_crystal's_ballistic_conductance_per_fOhm_m2": 1.11, "percent_of_channels_reflected": 73.6, "program's_estimate_of_the_k_sum's_error_in_the_conductance_percent": 0.8}, "PBEsol+SOC": {"specific_resistance_fOhm_m2": 2.42, "conductance_per_fOhm_m2": 0.3007, "perfect_crystal's_ballistic_conductance_per_fOhm_m2": 1.1, "percent_of_channels_reflected": 72.7, "program's_estimate_of_the_k_sum's_error_in_the_conductance_percent": 0.9}}, "range_across_methods_as_percent_of_their_mean": 3.5, "resistivity_that_one_such_boundary_across_a_line_every_10_nm_would_add_uOhm_cm": {"r²SCAN": 24.9, "PBEsol": 24.3, "LAK": 25.0, "PBEsol+SOC": 24.2}, "copper_calculated_likewise": {"boundary": "Σ5 (210)[001] symmetric tilt boundary", "specific_resistance_fOhm_m2": {"r²SCAN": 0.142, "PBEsol": 0.14, "LAK": 0.146}, "this_boundary's_over_that": {"r²SCAN": 18, "PBEsol": 17, "LAK": 17}}, "the_boundary": {"about": "In r²SCAN, for the clean boundary in the periodic bicrystal. A bond joins unlike atoms within 2.79 Å. An atom is disturbed if its neighbours lie, as a root mean square, over a tenth of the shortest bond from their places in either grain.", "lattice_constants_A": [4.462, 4.462, 4.462], "energy_J_m2": 1.992, "excess_volume_A3_per_A2": 0.37, "repeat's_area_A2": 21.7, "the_boundary's_plane_is": "no mirror or glide plane", "disturbed_atoms_per_nm2": 59.9, "net_bonds_missing_per_nm2": 13.8, "shortest_distances_A": {"bicrystal": {"C–C": 1.47, "C–Ta": 2.12, "Ta–Ta": 2.95}, "bulk": {"C–C": 3.16, "C–Ta": 2.23, "Ta–Ta": 3.16}}}, "its_electrons": {"method": "r²SCAN", "percent_reflected_at_0.15_eV_below_the_Fermi_level_at_it_and_0.15_eV_above": [74, 73, 73], "least_and_most_Bader_charge_e": {"between_the_crystals": {"Ta": [1.52, 2.07], "C": [-2.04, -1.16]}, "in_the_lower_crystal": {"Ta": 2.01, "C": -2.0}}}, "structure": {"repeat_in_the_plane_A": [[3.155, 0.0, 0.0], [-1.5775, 6.8762, 0.0]], "lower_crystal": {"fills_the_heights_below_A": 3.369, "vectors_A": [[-3.155, 0.0, 0.0], [-1.5775, -6.8762, 0.0], [1.5775, 2.5333, 1.0236]], "atoms_A": [["Ta", 0.0, 7.175, 2.602], ["C", 0.0, 5.727, 6.184]]}, "atoms_between_A": [["Ta", 0.0, 2.836, 3.647], ["C", 0.0, 0.658, 4.127], ["Ta", 1.578, 5.361, 4.634], ["C", 1.578, 3.194, 5.156], ["Ta", 1.578, 1.017, 5.646], ["C", 0.0, 5.727, 6.197], ["Ta", 0.0, 3.548, 6.667], ["C", 0.0, 1.382, 7.211], ["Ta", 1.578, 6.104, 7.723], ["C", 1.578, 3.918, 8.226], ["Ta", 1.578, 1.745, 8.767], ["C", 0.0, 6.45, 9.269], ["Ta", 0.0, 4.288, 9.807], ["C", 0.0, 2.132, 10.204], ["Ta", 1.578, 6.797, 10.826], ["C", 1.578, 4.6, 11.33], ["Ta", 1.578, 2.414, 11.724], ["C", 0.0, 1.058, 12.64], ["Ta", 0.0, 4.988, 12.758], ["C", 1.578, 6.682, 13.405], ["Ta", 0.0, 2.353, 14.329], ["C", 0.0, 4.411, 14.838], ["Ta", 0.0, 6.497, 15.292], ["C", 1.578, 1.866, 15.721], ["Ta", 1.578, 4.051, 16.334], ["C", 1.578, 6.224, 16.782], ["Ta", 0.0, 1.509, 17.278], ["C", 0.0, 3.675, 17.853], ["Ta", 0.0, 5.865, 18.313], ["C", 1.578, 1.14, 18.846], ["Ta", 1.578, 3.3, 19.371], ["C", 1.578, 5.49, 19.868], ["Ta", 0.0, 0.783, 20.406], ["C", 0.0, 2.956, 20.903], ["Ta", 0.0, 5.122, 21.425], ["C", 1.578, 0.421, 21.917]], "upper_crystal": {"fills_the_heights_above_A": 22.169, "vectors_A": [[3.155, 0.0, 0.0], [1.5775, 6.8762, 0.0], [-1.5775, -2.5333, 1.0236]], "atoms_A": [["Ta", 1.578, -0.299, 15.259], ["C", 1.578, 1.149, 18.842]]}}, "notes_on_the_results": {"doubts": ["In the transmission's longer slab r²SCAN leaves a force of 0.23 eV/Å on a relaxed atom."]}, "run_times": ["r²SCAN relaxation between two leads, in our DFT code (64 atoms): 151 s on 32 vCPUs (Intel Xeon).", "r²SCAN transmission in our DFT code (94 atoms): 58 s on one H100.", "PBEsol transmission in our DFT code (94 atoms): 841 s on 32 vCPUs (Intel Xeon).", "LAK transmission in our DFT code (94 atoms): 73 s on one H100.", "PBEsol+SOC transmission in our DFT code (94 atoms): 242 s on one H100."]}